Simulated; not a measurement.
{"formula": "Mg14InGa", "space_group": "P4/mmm", "property": "orbital make-up of the electronic states", "method": {"name": "r²SCAN, with Löwdin's projections of the states", "program": "our DFT code", "known_error": "In our tests on 61 crystals, our DFT code and VASP agreed within 0.05 eV on a centre and 1 point on a share nine times in ten, but another choice of orbitals often changes a share by 10 to 60% of itself, and typically moves a centre by 0.1 eV, or by 0.3 for an early metal's d and 0.7 for a metal's p."}, "notes": ["Our DFT code projects the states on free atoms' orbitals, made orthogonal by Löwdin's method, and our own script averages over energy, so counts and shares are approximate.", "A shell's centre is the mean energy of the middle 80% of its filled states, over all its element's atoms, and its marks are the means around their 10% and 90% points. Its count includes its share of the bonds, so a formally empty shell has one too.", "Energies are from the Fermi level, and states are counted down to −17 eV. A shell may have gaps between its marks, so its centre is a mean and needn't be a level. Weight in a distant band can pull a mark far out, and the centre too.", "Densities of states are of both spins, and are converged to about 5%, except beside narrow peaks and in dips. Those at the Fermi level are averaged over about 0.1 eV, so beside a steep edge they take in its tail.", "These states are calculated without spin–orbit coupling, which would split In 5p."], "caution": "Some of these results are doubtful; see the notes after them.", "structure": {"cell": {"a": 6.288, "c": 8.883}, "sites": [["Mg", "1a", 0, 0, 0], ["Mg", "1c", 0.5, 0.5, 0], ["Mg", "2e", 0, 0.5, 0.5], ["Mg", "2f", 0, 0.5, 0], ["Mg", "8r", 0.2534, 0.2534, 0.2582], ["In", "1b", 0, 0, 0.5], ["Ga", "1d", 0.5, 0.5, 0.5]], "relaxed_in": "r²SCAN", "starting_structure": "a calculated one from the Alexandria database"}, "values": {"filled_shells": {"In 5s": {"electrons_per_atom": 1.7, "centre_eV": -5.73, "lower_mark_eV": -7.8, "upper_mark_eV": -2.0}, "In 5p": {"electrons_per_atom": 3.7, "centre_eV": -2.61, "lower_mark_eV": -5.1, "upper_mark_eV": -0.6}, "Ga 4s": {"electrons_per_atom": 1.8, "centre_eV": -6.03, "lower_mark_eV": -8.0, "upper_mark_eV": -2.3}, "Ga 4p": {"electrons_per_atom": 3.6, "centre_eV": -2.42, "lower_mark_eV": -5.0, "upper_mark_eV": -0.5}}, "states_at_the_fermi_level_per_eV_per_atom": 0.4, "mean_states_per_eV_per_atom_in_ranges_from_the_fermi_level": {"−1.5 to 0 eV": 0.38, "−0.3 to 0 eV": 0.38, "0 to 0.3 eV": 0.38, "0 to 1.5 eV": 0.41}, "shares_at_the_fermi_level_percent": {"Ga 4p": 9, "In 5p": 8, "In 5s": 1, "Ga 4s": 1, "the rest": 81}, "states_at_the_fermi_level_per_eV_per_atom_of_its_element": {"In 5s": 0.066, "In 5p": 0.53, "Ga 4s": 0.052, "Ga 4p": 0.59}}, "ground_state": {"method": "r²SCAN", "program": "our DFT code", "energy_above_hull_meV_per_atom": 26, "magnetic_order": "none"}, "notes_on_the_results": {"notes": ["Within 1.5 eV of the Fermi level the density of states, per eV and atom and averaged over about 0.1 eV, is highest (0.44) at +1.10 eV. Within 1.5 eV of the Fermi level it is lowest (0.33) at the lower end of that range.", "The rest of the states lies in shells that aren't named, such as most elements' outer s, or in no orbital, as between the atoms. At the Fermi level it is so large that the named shells are a poor description. Most metals' empty p shells aren't projected on, so their neighbours' counts and shares take in part of that weight."]}, "run_times": {"this_property": ["Our DFT code, r²SCAN single point with density of states (16 atoms, 144 k-points, 968-point k-mesh for the density of states): 24 s on 16 vCPUs (Intel Xeon)."]}}